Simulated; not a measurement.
{"material": "Pmmn TaNi₃(001) on Fm-3m Ni(111)", "family": "joints between two conductors", "design": {"substrate": "Ni", "film": "TaNi3", "fit": 1}, "method": "One abrupt interface between two stoichiometric slabs in vacuum, at 0 K, with the film strained to the substrate. Indices are on the axes of each space group's standard setting. Each crystal was relaxed beforehand in r²SCAN+rVV10 in VASP. The learned potential PET-MAD ranked its faces and endings, and with D3 chose the arrangement, and but for magnetic metals and some other magnets set the film's thinning and inner displacements and each slab's far face, which DFT holds as they are. r²SCAN+rVV10 in our DFT code (PAW, 480 eV, dipole correction) relaxed up to 6 Å on each side of the interface, and the same atoms of each slab alone, for up to three pairs of endings. The values are those of the pair with the highest work of separation less the cost of its two cuts, which is the potential's less what the bare slabs gain in DFT.", "check_against_measurements": {"summary": "The works were compared with published values for 30 pairs. The 6 pairs of solid elements, whose values rest on estimated surface energies, were 0.27 J/m² off (root mean square), but the 24 of a metal on a carbide, nitride or boride, mostly measured as liquid drops and then raised by 28% (the median by which the solid metals' calculated surface energies exceed their liquids' measured surface tensions), were 1.3 J/m² too high on average, and their differences hardly beat predicting none (1.15 against 1.26 J/m²). The work functions of 41 faces, nearly all of elements, were 0.31 eV off, and 0.11 eV too low on average. Works between other compounds, and the distance, are unchecked. About a fifth of the library was added after this comparison: most of its magnets, ordered alloys and semimetals, every crystal of over 24 atoms, and those with Pr, Nd or a noble gas.", "properties": {"work of separation": {"bar": "missed, with an error in a change of 1.18 J/m², against a bar of 0.45 and 1.44 for predicting no change", "least_change_taken_as_resolved": "1.45 J/m²"}, "contact potential": {"bar": "missed, with an error in a change of 0.41 eV, against a bar of 0.30 and 0.82 for predicting no change", "least_change_taken_as_resolved": "0.45 eV"}}}, "warnings": ["Nothing tests how far the two crystals would react in time, or whether this interface could be grown. Other faces, endings or oxygen contents can give very different values."], "substrate": {"formula": "Ni", "space_group": "Fm-3m", "lattice_lengths_A": [3.469, 3.469, 3.469], "face": "(111)", "cells_in_the_ending": 1, "outer_planes_before_relaxing": "Ni, Ni at 2.0 Å", "bare_work_function_eV": 4.96}, "film": {"formula": "TaNi3", "space_group": "Pmmn", "lattice_lengths_A": [4.198, 5.043, 4.493], "face": "(001)", "cells_in_the_ending": 1, "outer_planes_before_relaxing": "Ni₂, TaNi at 0.8 Å, TaNi at 2.3 Å", "on_the_relaxed_bare_face": "each element's outermost atom lies at a depth of 0.0 Å for Ni and 0.9 Å for Ta", "note": "The lattice lengths are the unstrained crystal's, and the bare levels the strained film's.", "bare_work_function_eV": 4.99}, "fit": "1 cell of TaNi₃(001) on 4 of Ni(111), with [100] along [1-21], in 20.8 Å² and 48 atoms; the film is strained by +1.2% and −2.7% in the plane and +0.8% along its normal", "values": {"work_of_separation_J_per_m2": 4.72, "shortest_distance_across_A": 2.36, "contact_potential_eV": 0.02}, "standard_errors": {}, "definitions": {"work_of_separation_J_per_m2": "The energy to part the interface into two relaxed slabs, with the film still strained.", "shortest_distance_across_A": "The shortest distance between an atom of the substrate and one of the film.", "contact_potential_eV": "The film's work function less the substrate's, on the bare faces that join."}, "search": ["the learned potential PET-MAD, with D3's dispersion, relaxed 32 placings, and has a work of separation of 5.28 J/m² for this one", "TaNi₃ ends, before relaxing and in one cell of its face, in Ni₂, TaNi at 0.8 Å, TaNi at 2.3 Å", "in the search, ferromagnetic Ni kept its bulk's structure throughout"], "other_endings": [], "bonding": "shortest distance across 2.36 Å (Ni–Ni, the film's atom first); contacts within 1.17 times their covalent radii and 0.7 Å of both atoms' shortest: Ni–Ni 43.2 per nm² at 2.36–2.77 Å, Ta–Ni 14.4 per nm² at 2.80–2.95 Å", "structure": {"cell_A": [[0.0, 4.249, 0.0], [-4.906, 0.0, 0.0], [0.0, 0.0, 38.4]], "symbols": "Ni Ni Ni Ni Ni Ni Ni Ni Ni Ni Ni Ni Ni Ni Ni Ni Ni Ni Ni Ni Ni Ni Ni Ni Ni Ni Ni Ta Ta Ni Ni Ni Ni Ni Ni Ta Ta Ni Ni Ni Ni Ni Ni Ta Ta Ni Ni Ni", "substrate_atoms": 24, "positions_from_the_learned_potential_A": [[-1.23, 0.71, 7.34], [-2.45, 1.42, 9.34], [-2.45, 0.0, 11.34], [-1.23, 0.71, 13.34], [-2.45, 1.42, 15.35], [-2.45, 0.0, 17.35], [-2.45, 2.83, 7.34], [-3.68, 3.54, 9.34], [-3.68, 2.12, 11.34], [-2.45, 2.83, 13.34], [-3.68, 3.54, 15.35], [-3.68, 2.12, 17.35], [-3.68, 0.71, 7.34], [-4.91, 1.42, 9.34], [0.0, 0.0, 11.34], [-3.68, 0.71, 13.34], [0.0, 1.42, 15.35], [0.0, 0.0, 17.35], [-0.0, 2.83, 7.34], [-1.23, 3.54, 9.34], [-1.23, 2.12, 11.34], [0.0, 2.83, 13.34], [-1.23, 3.54, 15.35], [-1.23, 2.12, 17.35], [-3.66, 2.82, 31.06], [-1.24, 2.82, 31.06], [-2.45, 0.7, 30.41], [-4.9, 0.69, 30.24], [-2.45, 2.82, 28.92], [-4.91, 2.82, 28.73], [-3.68, 0.7, 28.04], [-1.22, 0.7, 28.04], [-3.68, 2.82, 26.61], [-1.23, 2.82, 26.61], [-2.45, 0.7, 25.89], [-4.91, 0.69, 25.74], [-2.45, 2.82, 24.4], [-4.91, 2.82, 24.25], [-3.67, 0.69, 23.55], [-1.24, 0.7, 23.55], [-3.67, 2.82, 22.08], [-1.24, 2.82, 22.08], [-2.45, 0.7, 21.4], [-4.91, 0.69, 21.35], [-2.45, 2.82, 19.77], [-4.91, 2.81, 19.58], [-3.69, 0.69, 19.23], [-1.22, 0.69, 19.23]], "relaxed_positions_A": [[-1.23, 0.71, 7.34], [-2.45, 1.42, 9.34], [-2.45, 0.0, 11.34], [-1.23, 0.71, 13.34], [-2.45, 1.44, 15.36], [-2.45, -0.01, 17.28], [-2.45, 2.83, 7.34], [-3.68, 3.54, 9.34], [-3.68, 2.12, 11.34], [-2.45, 2.84, 13.34], [-3.68, 3.54, 15.33], [-3.68, 2.18, 17.4], [-3.68, 0.71, 7.34], [-4.91, 1.42, 9.34], [0.0, 0.0, 11.34], [-3.68, 0.71, 13.34], [-0.0, 1.42, 15.33], [-0.0, 0.02, 17.28], [0.0, 2.83, 7.34], [-1.23, 3.54, 9.34], [-1.23, 2.12, 11.34], [-0.0, 2.83, 13.34], [-1.23, 3.54, 15.33], [-1.22, 2.18, 17.4], [-3.66, 2.81, 31.1], [-1.24, 2.81, 31.1], [-2.45, 0.69, 30.44], [-4.9, 0.69, 30.27], [-2.45, 2.82, 28.96], [-4.91, 2.82, 28.76], [-3.68, 0.69, 28.07], [-1.22, 0.69, 28.07], [-3.68, 2.82, 26.64], [-1.23, 2.82, 26.64], [-2.45, 0.69, 25.92], [-4.91, 0.69, 25.78], [-2.45, 2.82, 24.43], [-4.91, 2.82, 24.28], [-3.67, 0.69, 23.57], [-1.24, 0.69, 23.57], [-3.67, 2.81, 22.12], [-1.23, 2.81, 22.11], [-2.45, 0.68, 21.41], [-4.91, 0.68, 21.34], [-2.45, 2.79, 19.84], [-4.91, 2.78, 19.61], [-3.69, 0.66, 19.2], [-1.21, 0.66, 19.2]], "largest_force_eV_per_A": 0.033}, "run_times": ["structure search with the learned potential PET-MAD and D3 (48 atoms): 67 s on 16 vCPUs (AMD EPYC).", "r²SCAN+rVV10 relaxation of a slab in our DFT code, 3 runs (24 to 48 atoms): 47 to 309 s each on 16 vCPUs (AMD EPYC).", "r²SCAN+rVV10 single point of a slab in our DFT code, 3 runs (24 to 48 atoms): 39 to 306 s each on 16 vCPUs (AMD EPYC)."]}